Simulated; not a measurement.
{"material": "amorphous SiO₂/largely crystalline HfO₂ with an oxide layer of 50% Dy and 50% Mg", "family": "dipole layers between amorphous silica and largely crystalline hafnia", "design": {"dopant": "Mg", "codopant": "Dy", "share": 50}, "added_cations_1e14_per_cm2": {"Dy": 3.63, "Mg": 3.63}, "method": "Learned potentials made this structure. NEP89 quenched the two films, and PET-MAD relaxed them, and then, with every mass set to 25 u, melted the middle of the stack at 5000 K, held it at 3200 K for 4.5 ps, cooled it to 1400 K in 9 ps and then to 100 K, and relaxed it. r²SCAN in our DFT code at 500 eV (PAW, Γ point, dipole correction) then relaxed it for up to 12 steps, towards 0.12 eV/Å. Atoms tagged 0 stayed where the potentials put them, and those tagged 2 moved as one body. The undoped stacks' and crystalline oxides' values were calculated beforehand in our DFT code, with the same PAW files. A threshold shift is the vacuum step of a blank, which is the same stack with a layer of HfO₂, less this stack's. The learned potential is poor for open 4f shells, so it melted Y in place of Dy, and only the DFT relaxation tells the two apart. There Dy is trivalent, with its 4f electrons held in the core, so their levels are left out of the gap.", "check_against_measurements": "This method missed its check: for six elements, differences between mean shifts were 0.32 V off, where 0.25 was allowed and predicting no change gives 0.44. That supports a large change's direction, and not its size. The other quantities are unchecked. Measured with Dy alone, in other stacks: about −0.25 V from a 1 nm cap, of which an unknown share reached the interface (Van Elshocht et al., Journal of Vacuum Science and Technology B 27, 209, 2009).", "limits": "There is no silicon channel, gate metal or fixed charge, and the layer was put at the interface by hand. The potentials have no explicit long-range electrostatics. PET-MAD's energies favour large dipoles more than r²SCAN's do, so it probably exaggerates differences between layers. The slab's free faces can set its gap. The melt's height is fixed by an assumed volume for each oxide, which the added thickness mostly repeats.", "note": "This is one small glass. Its step scatters from glass to glass by 0.6 to 1.2 V, depending on the layer, so only the mean of many is a prediction. A state's shares are as our DFT code divides it among the atoms, and another division would give other shares.", "caution": "Some of these results are doubtful; see the notes after them.", "zero_of_the_shifts": "The blank only adds HfO₂ to HfO₂, which should shift nothing, yet its vacuum step lies 0.26 ± 0.05 V from that of the stack with no layer, for an unknown cause. So the zero of these shifts is unsure by about that much, and those from the blank were mostly more negative than the measured ones.", "threshold_shift_of_all_cells_V": {"mean": -0.388, "standard_error": 0.078, "cells": 128, "mean_from_the_stack_with_no_layer": -0.124}, "r2SCAN": {"vacuum_step_hafnia_less_silica_eV": 0.007, "slab_gap_eV": 4.013, "highest_filled_state_shares": {"Si": 0.0, "O": 0.95, "Hf": 0.05, "Dy": 0.0, "Mg": 0.0}, "lowest_empty_state_shares": {"Si": 0.16, "O": 0.66, "Hf": 0.05, "Dy": 0.04, "Mg": 0.09}, "threshold_shift_V": -2.028, "largest_force_left_eV_per_angstrom": 0.065, "dopants": {"Dy": {"effective_coordination_number": 5.36, "oxygen_bond_angstrom": 2.284, "share_of_its_oxygens_on_Si": 0.18, "share_of_its_oxygens_on_Hf": 0.86}, "Mg": {"effective_coordination_number": 4.02, "oxygen_bond_angstrom": 2.002, "share_of_its_oxygens_on_Si": 0.29, "share_of_its_oxygens_on_Hf": 0.76}}, "Si_O_Si_bridges": 44, "oxygens_on_one_Si": 8, "O_O_bonds": 0}, "structure_from_the_learned_potentials": {"cell_angstrom": [10.5, 10.5, 29.0], "elements": "Si O O Si O O Si O O O O O O O O O O O Si Si O Si O O O O Si Si O O Si O O Si Si O Si O Si Si O O O O Si Si O O O O O O O Si Si O O O Si Si Si O O Si O O O Si O O O Si O Hf Hf O Hf O O O Hf O O Hf O O O O O O Hf Hf Hf O O O O Hf O Hf Hf O O Hf Hf O O Hf O Hf Hf O Hf O Hf O Hf O O O O O Hf O O Hf O O O Hf O O O O O O O O O O O Hf O Hf O Dy O O Dy O O O Dy O Mg Dy O O Mg Mg Mg O", "tags": "110110010111001001101111011001000100010100000111100100100011011010001010111222122112212221121211222211121221122221121111221122121121211221221112111111111111111111", "positions_angstrom": [[2.755, 9.403, 11.242], [3.557, 6.689, 9.991], [6.627, 9.704, 5.616], [9.402, 1.206, 10.991], [9.151, 8.582, 10.118], [6.718, 4.893, 7.81], [4.509, 2.993, 8.523], [5.886, 2.91, 9.376], [7.6, 8.615, 7.908], [0.828, 1.706, 13.707], [8.22, 6.489, 12.161], [6.701, 9.775, 10.079], [5.556, 5.339, 5.473], [1.045, 4.351, 6.134], [3.842, 9.848, 10.116], [8.348, 3.036, 8.473], [1.243, 9.675, 5.747], [7.298, 4.64, 10.524], [1.543, 5.183, 12.066], [0.204, 8.68, 6.524], [3.529, 8.185, 12.029], [6.743, 0.119, 11.469], [2.553, 10.474, 12.469], [3.116, 5.627, 12.368], [4.457, 6.346, 7.593], [7.769, 1.41, 11.099], [4.011, 6.715, 11.537], [7.862, 9.688, 6.693], [9.864, 2.401, 6.436], [1.434, 4.473, 10.617], [4.021, 10.445, 8.633], [7.293, 3.114, 6.025], [2.915, 6.08, 5.5], [0.895, 3.039, 10.117], [3.371, 5.82, 8.655], [4.822, 3.277, 6.944], [7.117, 3.914, 9.054], [10.008, 0.45, 9.662], [1.555, 5.878, 6.389], [7.045, 6.159, 11.14], [3.652, 4.265, 9.073], [3.831, 10.454, 5.512], [1.917, 5.953, 7.971], [3.85, 1.557, 8.722], [6.113, 4.17, 6.471], [1.954, 1.541, 12.542], [6.995, 7.148, 9.888], [0.424, 6.333, 12.003], [5.515, 0.987, 12.019], [1.891, 1.73, 6.365], [5.171, 9.845, 7.651], [1.731, 1.887, 10.941], [8.015, 0.734, 7.182], [0.844, 2.901, 6.87], [9.638, 6.54, 13.001], [9.223, 9.119, 6.015], [2.683, 10.059, 7.797], [0.941, 3.118, 8.484], [10.495, 9.383, 9.639], [7.633, 8.57, 9.507], [2.395, 0.167, 6.311], [5.551, 6.27, 11.815], [9.924, 7.975, 13.649], [8.362, 2.306, 7.003], [9.776, 0.292, 12.241], [4.749, 7.971, 5.594], [0.517, 7.113, 6.132], [4.431, 6.442, 5.978], [1.31, 9.098, 10.564], [0.293, 8.938, 8.131], [9.925, 2.763, 10.826], [5.069, 9.499, 6.052], [7.678, 0.628, 19.479], [1.034, 2.315, 19.448], [3.669, 3.758, 17.823], [3.712, 9.148, 21.708], [4.83, 7.399, 21.996], [6.195, 0.396, 23.469], [10.265, 7.501, 19.887], [3.711, 5.653, 21.708], [4.827, 0.398, 21.994], [5.448, 3.298, 13.999], [5.73, 9.805, 17.355], [7.493, 9.142, 23.097], [3.712, 2.15, 21.706], [9.368, 0.264, 15.33], [8.963, 5.645, 21.708], [6.239, 2.142, 21.51], [8.637, 0.392, 23.519], [4.991, 0.516, 19.772], [4.012, 0.36, 17.767], [2.245, 9.146, 23.101], [0.615, 5.708, 19.303], [3.388, 3.9, 23.52], [10.152, 3.851, 19.842], [8.371, 9.194, 17.795], [8.637, 3.891, 23.518], [4.827, 3.901, 21.994], [8.642, 7.394, 23.525], [7.49, 2.141, 23.095], [10.081, 3.422, 14.075], [10.192, 1.966, 18.027], [3.23, 3.854, 15.979], [2.242, 2.148, 23.096], [6.073, 5.541, 19.348], [0.946, 3.899, 23.47], [8.964, 9.142, 21.707], [6.919, 2.937, 15.338], [1.914, 7.041, 18.639], [10.081, 7.394, 22.0], [10.077, 3.893, 21.995], [0.993, 9.137, 21.517], [7.492, 5.643, 23.097], [9.553, 5.388, 14.099], [1.203, 8.968, 19.234], [3.394, 7.401, 23.527], [8.968, 3.649, 17.665], [7.228, 6.889, 18.444], [3.245, 2.314, 13.08], [0.254, 0.348, 19.962], [6.241, 9.14, 21.513], [6.2, 7.394, 23.47], [8.919, 9.637, 13.746], [0.532, 9.806, 17.599], [6.196, 3.897, 23.468], [2.242, 5.649, 23.1], [5.098, 2.234, 17.663], [0.989, 2.142, 21.512], [7.753, 1.921, 16.996], [6.351, 2.088, 19.356], [6.24, 5.644, 21.512], [4.601, 5.581, 17.95], [0.99, 5.642, 21.514], [4.962, 3.784, 19.876], [5.093, 7.362, 19.9], [3.388, 0.4, 23.519], [8.962, 2.141, 21.704], [6.363, 0.915, 14.997], [0.951, 7.393, 23.475], [0.946, 0.398, 23.47], [2.47, 1.734, 18.155], [7.461, 10.338, 16.354], [2.027, 4.16, 18.976], [10.078, 0.393, 21.995], [3.192, 0.414, 15.864], [4.455, 0.807, 14.059], [7.712, 4.53, 16.276], [7.274, 9.638, 12.607], [6.656, 9.093, 19.304], [8.13, 2.877, 13.716], [7.735, 8.674, 15.23], [3.127, 9.284, 18.641], [8.475, 7.101, 16.801], [1.354, 4.215, 13.313], [3.485, 3.95, 14.091], [0.885, 1.041, 16.209], [9.856, 5.541, 17.732], [7.43, 3.896, 19.021], [9.376, 0.229, 18.581], [3.771, 7.351, 18.471], [6.588, 2.707, 12.384], [10.284, 3.152, 15.918]]}, "structure_after_r2SCAN": {"cell_angstrom": [10.5, 10.5, 29.0], "elements": "Si O O Si O O Si O O O O O O O O O O O Si Si O Si O O O O Si Si O O Si O O Si Si O Si O Si Si O O O O Si Si O O O O O O O Si Si O O O Si Si Si O O Si O O O Si O O O Si O Hf Hf O Hf O O O Hf O O Hf O O O O O O Hf Hf Hf O O O O Hf O Hf Hf O O Hf Hf O O Hf O Hf Hf O Hf O Hf O Hf O O O O O Hf O O Hf O O O Hf O O O O O O O O O O O Hf O Hf O Dy O O Dy O O O Dy O Mg Dy O O Mg Mg Mg O", "tags": "110110010111001001101111011001000100010100000111100100100011011010001010111222122112212221121211222211121221122221121111221122121121211221221112111111111111111111", "positions_angstrom": [[2.763, 9.429, 11.239], [3.569, 6.7, 9.978], [6.627, 9.704, 5.616], [9.448, 1.267, 10.912], [9.152, 8.643, 10.113], [6.718, 4.893, 7.81], [4.509, 2.993, 8.523], [5.889, 2.914, 9.365], [7.6, 8.615, 7.908], [0.859, 1.75, 13.634], [8.226, 6.536, 12.148], [6.72, 9.878, 9.998], [5.556, 5.339, 5.473], [1.045, 4.351, 6.134], [3.857, 9.842, 10.107], [8.348, 3.036, 8.473], [1.243, 9.675, 5.747], [7.312, 4.7, 10.481], [1.551, 5.204, 12.008], [0.204, 8.68, 6.524], [3.524, 8.201, 12.015], [6.791, 0.203, 11.399], [2.588, 10.516, 12.442], [3.112, 5.658, 12.345], [4.457, 6.346, 7.593], [7.827, 1.483, 11.05], [4.018, 6.739, 11.527], [7.862, 9.688, 6.693], [9.864, 2.401, 6.436], [1.514, 4.49, 10.562], [4.021, 10.445, 8.633], [7.293, 3.114, 6.025], [2.915, 6.08, 5.5], [0.936, 3.066, 10.102], [3.371, 5.82, 8.655], [4.822, 3.277, 6.944], [7.117, 3.914, 9.054], [10.032, 0.505, 9.572], [1.555, 5.878, 6.389], [7.047, 6.201, 11.131], [3.652, 4.265, 9.073], [3.831, 10.454, 5.512], [1.917, 5.953, 7.971], [3.85, 1.557, 8.722], [6.113, 4.17, 6.471], [1.987, 1.579, 12.481], [6.97, 7.227, 9.912], [0.4, 6.315, 11.872], [5.571, 1.066, 11.958], [1.891, 1.73, 6.365], [5.171, 9.845, 7.651], [1.747, 1.88, 10.874], [8.015, 0.734, 7.182], [0.844, 2.901, 6.87], [9.678, 6.584, 12.93], [9.223, 9.119, 6.015], [2.683, 10.059, 7.797], [0.941, 3.118, 8.484], [10.502, 9.43, 9.629], [7.632, 8.628, 9.508], [2.395, 0.167, 6.311], [5.553, 6.285, 11.809], [10.06, 8.028, 13.505], [8.362, 2.306, 7.003], [9.868, 0.329, 12.123], [4.749, 7.971, 5.594], [0.517, 7.113, 6.132], [4.431, 6.442, 5.978], [1.318, 9.139, 10.548], [0.293, 8.938, 8.131], [9.962, 2.827, 10.798], [5.069, 9.499, 6.052], [7.854, 0.603, 19.326], [1.234, 2.35, 19.241], [3.819, 3.814, 17.658], [3.9, 9.185, 21.467], [5.017, 7.436, 21.756], [6.382, 0.433, 23.228], [10.45, 7.542, 19.645], [3.898, 5.69, 21.467], [5.015, 0.435, 21.753], [5.411, 3.232, 14.048], [5.884, 9.793, 17.189], [7.681, 9.179, 22.856], [3.9, 2.187, 21.465], [9.483, 0.286, 15.169], [9.15, 5.682, 21.467], [6.426, 2.179, 21.269], [8.825, 0.429, 23.278], [5.15, 0.627, 19.493], [4.182, 0.38, 17.603], [2.432, 9.183, 22.86], [0.822, 5.763, 19.081], [3.576, 3.937, 23.279], [10.321, 3.886, 19.581], [8.561, 9.187, 17.586], [8.825, 3.928, 23.277], [5.015, 3.938, 21.753], [8.83, 7.431, 23.284], [7.677, 2.178, 22.854], [10.054, 3.472, 14.009], [10.407, 1.981, 17.826], [3.173, 3.926, 15.88], [2.429, 2.185, 22.855], [6.252, 5.559, 19.124], [1.133, 3.936, 23.229], [9.152, 9.179, 21.467], [6.839, 2.947, 15.504], [2.095, 7.082, 18.376], [10.269, 7.431, 21.759], [10.265, 3.93, 21.754], [1.18, 9.174, 21.276], [7.68, 5.68, 22.856], [9.591, 5.48, 14.08], [1.361, 9.005, 19.013], [3.581, 7.438, 23.286], [9.193, 3.698, 17.559], [7.433, 6.897, 18.25], [3.269, 2.4, 12.95], [0.435, 0.375, 19.729], [6.428, 9.177, 21.272], [6.388, 7.431, 23.23], [9.019, 9.662, 13.606], [0.706, 9.843, 17.375], [6.383, 3.934, 23.228], [2.429, 5.686, 22.859], [5.359, 2.376, 17.261], [1.176, 2.179, 21.271], [7.92, 1.893, 16.968], [6.589, 2.106, 19.1], [6.428, 5.681, 21.271], [4.793, 5.618, 17.702], [1.178, 5.679, 21.274], [5.138, 3.798, 19.608], [5.274, 7.39, 19.656], [3.576, 0.437, 23.278], [9.149, 2.178, 21.464], [6.498, 0.933, 14.876], [1.138, 7.43, 23.234], [1.134, 0.435, 23.229], [2.744, 1.807, 18.042], [7.604, 10.321, 16.185], [2.217, 4.207, 18.844], [10.266, 0.43, 21.754], [3.282, 0.475, 15.725], [4.539, 0.954, 13.993], [7.806, 4.545, 16.234], [7.351, 9.692, 12.49], [6.868, 9.058, 19.093], [8.118, 2.951, 13.778], [7.85, 8.676, 15.044], [3.294, 9.32, 18.427], [8.644, 7.063, 16.574], [1.335, 4.242, 13.241], [3.459, 4.003, 14.015], [1.023, 1.075, 16.015], [10.059, 5.579, 17.507], [7.627, 3.919, 18.896], [9.54, 0.259, 18.364], [3.956, 7.387, 18.226], [6.648, 2.72, 12.503], [10.398, 3.225, 15.811]]}, "notes_on_the_results": {"known_limit": "Where our DFT code holds a lanthanide's 4f shell in the core, it uses pslibrary's PAW files with an added f projector. That projector was set by agreement with VASP, so a repeat in VASP isn't wholly independent. "}, "run_times": ["melt and quench of 2 cells with the learned potential PET-MAD, 64 runs (162 atoms): 2,444 to 7,464 s each on 4 vCPUs (AMD EPYC, Intel Xeon).", "r²SCAN relaxation in our DFT code, 128 runs (162 atoms): 111 to 1,557 s each on 16 vCPUs (AMD EPYC, Intel Xeon).", "HSE06 single point in our DFT code, 4 runs (162 atoms): 434 to 1,188 s each on 16 vCPUs (AMD EPYC, Intel Xeon)."]}